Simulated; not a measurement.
{"formula": "Au2ZnSb", "space_group": "R-3m", "property": "relaxed structure and formation energy", "method": {"name": "r²SCAN", "program": "dft", "known_error": "On compounds other than oxides and halides in our tests, it missed measured formation enthalpies by 0.06 eV per atom and volumes by 1.6% on average. Its competing phases and elements may have used any of our builds. Put on one zero, their energies agreed within 0.13 meV per atom in nine of ten, but about one magnetic run in fifty ended in another state."}, "notes": ["A learned potential took the relaxation's first steps, and DFT finished it. No distortion of lower symmetry was looked for, except any that an order of spins or orbitals brings, so the crystal may be unstable against one.", "The values with spin–orbit coupling rest on a further run, with no atom moved. All the others leave it out.", "The hull is built from a list of measured and predicted phases of these elements, in the same method. Most of those were relaxed by a learned potential and then loosely by DFT, which in a few left the potential's cell as it was.", "In our tests the cohesive energies of 22 transition metals missed by 0.4 eV per atom on average, and a compound carries its elements' errors in proportion.", "The states at the Fermi level are averaged over about 0.1 eV.", "The formation energy is relative to fcc Au, hcp Zn and rhombohedral Sb.", "Our list of phases has no other structure of this formula, so none was compared."], "values": {"formation_energy_eV_per_atom": -0.03, "energy_above_hull_meV_per_atom": 117, "cohesive_energy_eV_per_atom": 2.75, "band_gap_eV": 0.0, "states_at_fermi_level_per_eV_per_atom": 0.4, "unenhanced_sommerfeld_coefficient_mJ_per_K2_per_mol_of_atoms": 0.95, "density_g_per_cm3": 11.97, "volume_Å3_per_atom": 20.16, "magnetic_order": "none", "formation_energy_with_spin_orbit_eV_per_atom": -0.03, "band_gap_with_spin_orbit_eV": 0.0, "states_at_fermi_level_with_spin_orbit_per_eV_per_atom": 0.41, "dimensions_of_bonding": 3, "is_polar": false, "nearest_neighbours_Å": {"Au–Zn": 2.63, "Au–Sb": 2.9}, "neighbours": {"Au": "3 Zn at 2.63 Å, 3 Sb at 2.90 Å and 3 Au at 3.22 Å", "Zn": "6 Au at 2.63 Å", "Sb": "6 Au at 2.90 Å [octahedron]"}, "shortest_distances_of_other_pairs_Å": {"Zn–Sb": 3.61}, "lowest_mixture_of_other_formulas": [{"formula": "Au5Zn3", "space_group": "Ibam", "share_of_atoms": 0.5, "formation_energy_eV_per_atom": -0.192, "structure_is_from": "the Materials Project"}, {"formula": "AuSb2", "space_group": "Pa-3", "share_of_atoms": 0.375, "formation_energy_eV_per_atom": -0.059, "structure_is_from": "the Materials Project"}, {"formula": "AuZn", "space_group": "P2_13", "share_of_atoms": 0.125, "formation_energy_eV_per_atom": -0.232, "structure_is_by_analogy": true}], "energy_above_that_mixture_meV_per_atom": 117}, "structure": {"cell": {"a": 4.158, "c": 16.152}, "sites": [["Au", "6c", 0, 0, 0.267], ["Zn", "3a", 0, 0, 0], ["Sb", "3b", 0, 0, 0.5]], "relaxed_in": "r²SCAN", "before_relaxation": {"source": "a calculated one from the Alexandria database", "space_group": "R-3m", "cell": {"a": 4.236, "c": 15.98}, "sites": [["Au", "6c", 0, 0, 0.2676], ["Zn", "3a", 0, 0, 0], ["Sb", "3b", 0, 0, 0.5]]}}, "notes_on_the_results": {"notes": ["The AuZn in the mixture lies 10 meV per atom below a measured form, which is in space group Pm-3m (COD 1510322).", "No lower state came from starting with parallel or opposed spins."]}, "run_times": {"relaxation_and_ground_state": ["The learned potential PET-MAD, first guess at the structure, which DFT may not use (4 atoms): 13 s on 4 vCPUs (AMD EPYC).", "r²SCAN single point, 7 runs: from 5 s (4 atoms, 500 k-points, light settings) to 17 s (8 atoms, 392 k-points, spin-polarised, light settings) on 4 vCPUs (Intel Xeon), summing to 57 s.", "r²SCAN single point, 2 runs (8 atoms, spin-polarised, light settings): 13 s (250 k-points) and 16 s (392 k-points) on 16 vCPUs (Intel Xeon).", "r²SCAN relaxation (4 atoms, 500 k-points, 6 steps): 12 s on 4 vCPUs (Intel Xeon).", "r²SCAN relaxation (4 atoms, 2,560 k-points, 6 steps): 20 s on 16 vCPUs (Intel Xeon).", "r²SCAN single point with band energies (4 atoms, 675 k-points, bands at 264 k-points): 30 s on 4 vCPUs (Intel Xeon).", "r²SCAN single point with density of states (4 atoms, 1,960 k-points): 39 s on 4 vCPUs (Intel Xeon).", "r²SCAN+SOC single point with density of states (4 atoms, 1,960 k-points): 26 s on 16 vCPUs (Intel Xeon).", "Together these used 30 vCPU-minutes."]}}